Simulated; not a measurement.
{"formula": "K4EuP2S8", "space_group": "Ibam", "property": "lattice thermal conductivity", "of": {"temperature_K": 300}, "method": {"name": "the phonons' Boltzmann equation with three-phonon, four-phonon and isotope scattering but none by spins, and wave-like tunnelling between branches, on forces from r²SCAN+rVV10", "program": "The DFT code, phono3py 4.13 and FourPhonon 1.3, with our own scripts for the force constants", "known_error": "In our test of r²SCAN near 300 K on 7 crystals with such strongly damped phonons, it was typically a factor of 1.4 from the measured value, and mostly too low. None of those was a metal or a magnet, or held hydrogen."}, "notes": ["The conductivity is a mean over directions, for the perfect lattice as it is at 0 K, whether or not that survives to this temperature.", "The force constants were fitted to the forces in 48 randomly displaced supercells, with Born charges found by perturbation theory with PBEsol+U, on the crystal as relaxed in that, with a U of 8.8 eV on Eu.", "The forces are those of the ferromagnetic state that was calculated, at 0 K. Heat that the spins carry is left out, and so is their scattering of phonons. That scattering would lower the lattice's part, above all where the spins are disordered. In our test at 300 K, MnF₂, MnO and MnTe, and NiO and Fe₂O₃ with a U, came out at 0.7 to 1.4 times their measured conductivities, but Cr₂O₃ at 3.4 times.", "The strongest bonds set the cubic forces' share, which says little of a loosely held atom.", "The carriers' medians are weighted by the heat that each mode carries, and that of the free path needn't be the product of the other two. These medians follow whichever modes still carry the heat, so more scattering can raise them.", "Branches are counted from the lowest at each wavevector.", "The phonons' mesh has 210 wavevectors, and a listed mode's share of the heat is that of all its equivalent wavevectors together. The modes nearest Γ also stand for the longer waves that the mesh misses, so their shares, and those of the lowest frequencies, depend on the mesh. The four-phonon rates are sampled at random, so the lifetime and share of a mode that is scattered mostly that way can be far off.", "Tunnelling between branches is in the conductivity, and is left out of the shares of the heat and of the medians.", "An element's sites are numbered in the order in which the structure lists them.", "The heat capacity and the diffusivity too are the vibrations' alone.", "Wavevectors q are in the reciprocal axes of the conventional cell. After ≡ comes the shortest equivalent one.", "The remaining notes are on the crystal's structure and ground state.", "r²SCAN can make the volume of a compound of divalent Eu 5% too small.", "r²SCAN puts europium's filled 4f states too high, so the real gap may be much wider than r²SCAN's.", "r²SCAN+rVV10 can choose the wrong magnetic order, or give one to a crystal that really has none."], "caution": "Some of these results are doubtful; see the notes after them.", "values": {"conductivity_W_per_m_K": 0.57, "conductivity_by_axis_W_per_m_K": {"a": 0.58, "b": 0.39, "c": 0.73}, "isotopically_pure_conductivity_W_per_m_K": 0.57, "conductivity_in_100_nm_grains_W_per_m_K": 0.52, "conductivity_by_axis_within_one_100_nm_grain_W_per_m_K": {"a": 0.53, "b": 0.36, "c": 0.68}, "frequency_below_which_heat_is_carried_in_100_nm_grains_cm-1": {"50%": 36, "90%": 124}, "percent_of_heat_by_the_lowest_three_branches_in_100_nm_grains": 63, "lattice_thermal_diffusivity_mm2_per_s": 0.39, "isochoric_heat_capacity_MJ_per_m3_K": 1.46, "heat_carriers": {"median_free_path_nm": 7.8, "median_speed_km_per_s": 2.1, "median_lifetime_ps": 3.6, "percent_of_heat_capacity_that_carries_half_the_heat": 0.48}, "frequency_below_which_heat_is_carried_cm-1": {"50%": 34, "90%": 117}, "percent_of_heat_by_frequency_cm-1": {"0 to 20": 15, "20 to 40": 48, "40 to 60": 13, "60 to 80": 5, "80 to 100": 6, "100 to 120": 5, "120 to 140": 2, "140 to 160": 2, "over 160": 5}, "percent_of_heat_by_branch": {"1": 21, "2": 24, "3": 22, "4": 4, "5": 2, "6": 1, "7 to 90": 26}, "modes_that_carry_the_most_heat": [{"branch": 3, "at": "q = (1/7, 0, 0)", "equivalent_wavevectors": 2, "frequency_cm-1": 24, "speed_km_per_s": 4.3, "lifetime_ps": 12, "percent_of_heat": 5.1}, {"branch": 3, "at": "q = (0, 0, 1/5)", "equivalent_wavevectors": 2, "frequency_cm-1": 29, "speed_km_per_s": 4.1, "lifetime_ps": 7.6, "percent_of_heat": 4.1}, {"branch": 3, "at": "q = (1/7, 0, 1/5)", "equivalent_wavevectors": 4, "frequency_cm-1": 38, "speed_km_per_s": 3.8, "lifetime_ps": 4.8, "percent_of_heat": 3.5}, {"branch": 2, "at": "q = (1/7, 0, 1/5)", "equivalent_wavevectors": 4, "frequency_cm-1": 22, "speed_km_per_s": 2.4, "lifetime_ps": 9.0, "percent_of_heat": 2.6}, {"branch": 1, "at": "q = (0, 0, 1/5)", "equivalent_wavevectors": 2, "frequency_cm-1": 16, "speed_km_per_s": 2.4, "lifetime_ps": 14, "percent_of_heat": 2.6}, {"branch": 2, "at": "q = (1/7, 1/3, 1/5)", "equivalent_wavevectors": 8, "frequency_cm-1": 27, "speed_km_per_s": 2.4, "lifetime_ps": 5.0, "percent_of_heat": 2.6}, {"branch": 2, "at": "q = (0, 1/3, 0)", "equivalent_wavevectors": 2, "frequency_cm-1": 15, "speed_km_per_s": 2.4, "lifetime_ps": 16, "percent_of_heat": 2.5}, {"branch": 2, "at": "q = (0, 0, 1/5)", "equivalent_wavevectors": 2, "frequency_cm-1": 19, "speed_km_per_s": 2.6, "lifetime_ps": 10, "percent_of_heat": 2.4}], "heat_capacity_weighted_anharmonic_linewidth_percent_of_frequency": 5.9, "cubic_forces_at_classical_thermal_displacements_percent_of_harmonic": 20, "four_phonon_percent_of_heat_carrying_phonons_scattering": 22, "tunnelling_percent_of_conductivity": 41}, "structure": {"cell": {"a": 8.722, "b": 17.993, "c": 9.676}, "sites": [["K", "8g", 0, 0.2425, 0.25], ["K", "8j", 0.122, 0.4175, 0], ["Eu", "4a", 0, 0, 0.25], ["P", "8j", 0.2042, 0.1292, 0], ["S", "8j", 0.0267, 0.8949, 0], ["S", "8j", 0.2457, 0.2403, 0], ["S", "16k", 0.2026, 0.4195, 0.3289]], "relaxed_in": "r²SCAN+rVV10", "starting_structure": "a measured one from the Crystallography Open Database"}, "ground_state": {"method": "r²SCAN+rVV10", "program": "dft", "energy_above_hull_meV_per_atom": 0, "magnetic_order": "ferromagnetic", "kind_of_order_is_decided_in_this_method": false}, "notes_on_the_results": {"notes": ["The conductivity would be 22% higher without four-phonon scattering, and unchanged in the relaxation-time approximation.", "Our own correction for the longest sound waves, which phono3py's mesh samples poorly, gives 11% of the conductivity.", "The grains' walls are taken to scatter every phonon. The conductivity in grains includes 0.23 W/(m K) of tunnelling, which was calculated again with the walls' scattering added to the modes' widths. The values by axis within one grain include tunnelling.", "Tunnelling isn't calculated again for the mean values without four-phonon scattering and with one isotope of each element, but is held at 0.23 W/(m K).", "By the fitted force constants, the lowest optical mode at Γ is 48 cm⁻¹, moving the atoms mostly along a, with 46% of its kinetic energy on K (41% on K1), 36% on S (21% on S2 and 12% on S3) and 17% on Eu; and the lowest mode of the waves that double the cell, at the zone-boundary point q = (0, 0, 1) ≡ (0, 1, 0), is 18 cm⁻¹, with 52% of its kinetic energy on S (32% on S2 and 17% on S3) and 40% on K (37% on K1). Under 40 cm⁻¹ the fit can be off by tens of cm⁻¹, and can hide a weak instability. A mode can be low because its atoms are heavy, so these shares needn't show which atom is held most loosely.", "At 300 K its phonons are strongly damped. Heat then also shifts their frequencies, which is left out, and can change the value by a third or more.", "In its harmonic spectrum, by frozen waves, a mode at Γ or on the zone's boundary is too soft, beside the calculation's noise, to be sure of its frequency or that it's real.", "The remaining notes are on the crystal's structure and ground state.", "The magnetic order is undecided, since the lowest states are too close to rank with confidence."]}, "run_times": {"this_property": ["Drawing of randomly displaced supercells: 2 s on 4 vCPUs (AMD EPYC).", "r²SCAN+rVV10 single point, 52 runs (spin-polarised): from 32 s (90 atoms, 2 k-points) to 5.2 min (150 atoms, 2×2×2 k-mesh) on 16 vCPUs (AMD EPYC), summing to 61 min.", "PBEsol+U single point (30 atoms, 16 k-points, spin-polarised): 29 s on 4 vCPUs (AMD EPYC).", "PBEsol+U single point (30 atoms, 48 k-points, spin-polarised): 19 s on 16 vCPUs (AMD EPYC).", "PBEsol+U relaxation (30 atoms, 16 k-points, spin-polarised, 5 steps): 22 s on 16 vCPUs (AMD EPYC).", "PBEsol+U single point with band energies, 2 runs (30 atoms, 48 k-points, spin-polarised): 29 s (bands at 19 k-points) and 51 s (bands at 48 k-points) on 16 vCPUs (AMD EPYC).", "PBEsol+U DFPT permittivity and Born charges with their ground state (30 atoms, 3×3×3 k-mesh, further k-points of its own for the field's response, spin-polarised): 99 s on 16 vCPUs (AMD EPYC).", "phono3py and FourPhonon, phonon Boltzmann transport with three-phonon scattering and randomly sampled four-phonon processes, after a fit of force constants to given forces (30 atoms, 210 three-phonon q-points): 5.4 min on 16 vCPUs (AMD EPYC).", "Together these used 19 vCPU-hours."]}}